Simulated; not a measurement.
{"formula": "CsRbAsH", "space_group": "Cm", "property": "relaxed structure and formation energy", "method": {"name": "r²SCAN+rVV10", "program": "dft"}, "notes": ["The hull is built from a list of measured and predicted phases of these elements, in the same method. Most of those were relaxed by a learned potential and then loosely by DFT, which in a few left the potential's cell as it was.", "The formation energy leaves out zero-point energy, which matters with so much hydrogen.", "The formation energy is relative to bcc Cs, bcc Rb, grey As and H₂ molecules.", "Our list of phases has no other structure of this formula, so none was compared.", "The gap in r²SCAN+rVV10 is typically 20 to 30% too narrow, by our tests."], "caution": "Some of these results are doubtful; see the notes after them.", "values": {"formation_energy_eV_per_atom": -0.442, "energy_above_hull_meV_per_atom": 39, "cohesive_energy_eV_per_atom": 2.19, "band_gap_eV": 1.39, "gap_is_direct": false, "least_direct_gap_eV": 1.47, "density_g_per_cm3": 3.96, "volume_Å3_per_atom": 30.83, "magnetic_order": "none", "dimensions_of_bonding": 3, "is_polar": true, "nearest_neighbours_Å": {"As–H": 1.55, "Rb–H": 3.06, "Cs–H": 3.21}, "neighbours": {"Cs": "2 H at 3.21 Å, 1 Rb at 3.42 Å and 5 As (4 at 3.78 and 1 at 3.79 Å)", "Rb": "2 H at 3.06 Å (111° apart), 1 Cs at 3.42 Å and 5 As (2 at 3.69, 2 at 3.82 and 1 at 3.85 Å)", "As": "1 H at 1.55 Å, 5 Rb (2 at 3.69, 2 at 3.82 and 1 at 3.85 Å) and 5 Cs (4 at 3.78 and 1 at 3.79 Å)", "H": "1 As at 1.55 Å, 2 Rb at 3.06 Å and 2 Cs at 3.21 Å"}, "lowest_mixture_of_other_formulas": [{"formula": "Cs2AsH", "space_group": "Cmcm", "share_of_atoms": 0.5, "formation_energy_eV_per_atom": -0.499, "structure_is_by_analogy": true}, {"formula": "Rb2AsH", "space_group": "Cmcm", "share_of_atoms": 0.5, "formation_energy_eV_per_atom": -0.464, "structure_is_by_analogy": true}], "energy_above_that_mixture_meV_per_atom": 39}, "structure": {"cell": {"a": 11.804, "b": 5.053, "c": 4.415, "beta": 110.53}, "sites": [["Cs", "2a", 0, 0, 0], ["Rb", "2a", 0.3092, 0, 0.3129], ["As", "2a", 0.657, 0, 0.6465], ["H", "2a", 0.6693, 0, 1.0067]], "relaxed_in": "r²SCAN+rVV10", "before_relaxation": {"source": "a calculated one from the Alexandria database", "space_group": "Cm", "cell": {"a": 10.362, "b": 5.662, "c": 5.074, "beta": 94.81}, "sites": [["Cs", "2a", 0, 0, 0], ["Rb", "2a", 0.3224, 0, 0.4639], ["As", "2a", 0.6592, 0, 0.6793], ["H", "2a", 0.6611, 0, 0.989]]}}, "notes_on_the_results": {"notes": ["DFT reaches this structure both by itself and after a learned potential has taken the relaxation's first steps. No distortion of lower symmetry was looked for, except any that an order of spins or orbitals brings, so the crystal may be unstable against one.", "The crystal's relaxation moved far from the starting structure.", "The crystal's strongest bonds, judged by their lengths, formed layers before its relaxation, and now form a three-dimensional network. A bond that joins them, Rb–H, has shortened from 3.99 to 3.06 Å.", "No moments survive from a start with parallel spins.", "The band gap is indirect, from the zone-boundary point k = (1, 0, 0) to Γ. The least direct gap lies at the zone-boundary point k = (1, 0, 0). Here k is in the reciprocal axes of the conventional cell."], "on_the_method": {"known_error": "On compounds with a large volume per atom in our tests, it missed measured formation enthalpies by 0.06 eV per atom and volumes by 1.7% on average. Its competing phases and elements may have used any of our builds. Put on one zero, their energies agreed within 0.13 meV per atom in nine of ten, but about one magnetic run in fifty ended in another state."}}, "run_times": {"relaxation_and_ground_state": ["The learned potential PET-MAD, first guess at the structure, which DFT may not use (4 atoms): 17 s on 4 vCPUs (Intel Xeon).", "r²SCAN+rVV10 single point, 3 runs (4 atoms): from 16 s (75 k-points, spin-polarised) to 44 s (336 k-points) on 4 vCPUs (Intel Xeon), summing to 78 s.", "r²SCAN+rVV10 relaxation, 3 runs (4 atoms): from 10 s (48 k-points, 2 steps) to 30 s (48 k-points, 10 steps) on 4 vCPUs (Intel Xeon), summing to 61 s.", "r²SCAN+rVV10 single point with band energies, 2 runs (4 atoms, 75 k-points): 9 s (bands at 10 k-points) and 35 s (bands at 141 k-points) on 4 vCPUs (Intel Xeon).", "Together these used 13 vCPU-minutes."]}}